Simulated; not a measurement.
{"formula": "PdCu3", "space_group": "Pm-3m", "property": "optical response and colour of a metal", "method": {"name": "r²SCAN", "program": "dft", "known_error": "In our tests on 21 metals, its reflectance near 633 nm missed the measured one by 4 percentage points in the median, but by 19 to 28 in copper, TiN and AuAl₂, and in an earlier test by 38 in VN."}, "notes": ["The spectrum is that of independent particles, without local fields or spin–orbit coupling. The free electrons' damping isn't calculated, but taken as 0.1 eV. The transitions between bands are smeared by 0.1 eV, and their lifetimes, which would smooth peaks and dips, are left out.", "A reflectance is a flat surface's at normal incidence, and the colour is that of its mirror reflection in daylight. They and ε are means over polarisations. The film is free-standing and has that mean ε, and the sunlight is AM1.5G. The sphere is far smaller than the wavelength, and a value for a range is a mean over photon energy.", "r²SCAN puts the filled d bands of Cu too high, so any transitions from them begin too low, in a true metal by some tenths of an eV.", "The lowest plasmon is taken as the first energy at which ε₁ rises through zero with an ε₂ under 2, or under 5 if that zero is sharp."], "structure": {"cell": {"a": 3.673}, "sites": [["Pd", "1a", 0, 0, 0], ["Cu", "3c", 0, 0.5, 0.5]], "relaxed_in": "r²SCAN", "starting_structure": "a measured one from the Crystallography Open Database"}, "values": {"unscreened_plasma_energy_of_free_electrons_eV": 7.17, "lowest_plasmon_eV": null, "interband_onset_eV": null, "reflectance_percent": {"450 nm": 54, "550 nm": 63, "633 nm": 67, "650 nm": 67}, "permittivity_at_633_nm": {"ε1": -11, "ε2": 17}, "interband_ε2": {"0.5 eV": 8.5, "0.75 eV": 7.2, "1 eV": 14, "1.25 eV": 23, "1.5 eV": 23, "2 eV": 15, "3 eV": 9.9, "5 eV": 5.5}, "plasmonic_quality_−ε1/ε2_at_633_nm": 0.67, "colour_CIELAB": {"L*": 83, "a*": 1, "b*": 8, "C*": 8}, "sunlight_absorbed_by_an_opaque_piece_percent": 32, "daylight_through_a_10_nm_film_percent": 29, "absorption_of_a_small_sphere_in_water_um2_per_um3": {"400 to 700 nm": 20, "700 to 1350 nm": 4.9}, "mean_interband_ε2_from_800_to_2500_nm": 15}, "ground_state": {"method": "r²SCAN", "program": "dft", "energy_above_hull_meV_per_atom": 0, "magnetic_order": "none"}, "notes_on_the_results": {"notes": ["The mean ε₁ first rises through zero at 7.67 eV, but with an ε₂ of 2.8 that is too damped to count as a plasmon. With such a loss a zero counts only if its width is under a fifth of its energy, and this one's is more than that energy. The mean ε has no plasmon up to 24 eV.", "Up to 8 eV, the mean ε₂ of the transitions between bands has a local peak of 23 at 1.4 eV. It is already over 1 at 0.3 eV, the lowest energy that is looked at, so no onset is given.", "The absorption of a small sphere of it in water has no strong, clear peak between 0.5 and 5 eV, but rises to 79 μm² per μm³ by 5 eV. The sphere's plasmon needs ε₁ near −3.5 and a small ε₂."]}, "run_times": {"this_property": ["r²SCAN single point with independent-particle optics (4 atoms, 1,372 k-points, 22 empty bands): 3.1 min on 4 vCPUs (Intel Xeon)."]}}